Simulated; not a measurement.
{"film": "amorphous InGaZnO₄ of low density (5.24 g/cm³)", "defect": "one added H", "method": "Plane-wave PAW DFT in VASP 6.6.1, with the potentials In_d, Ga_d_GW, Zn, O and H, at 450 eV, in a periodic amorphous cell of about 72 metal atoms, made self-consistent at the one k-point (¼, ¼, ¼). Each run begins with a rough one in PBEsol, which in a charged cell gives a BRMIX warning, as it starts from neutral atoms. Every run is a single point at a structure that r²SCAN relaxed in our DFT code, in a cell that a learned potential had quenched. A defect's structure is a minimum from a search about one site. It needn't be the lowest there, nor its charge the stable one. The cell has one defect for about 100 O, and a uniform background cancels any charge. Its O are matched to the perfect film's by the least movement, which also names any vacant site, and a distance from the defect is from the nearest of that site and its H. r²SCAN and LAK are meta-GGAs, and HSE06 is a screened hybrid. A shift is a core electron's binding energy, as XPS sees it, less its element's mean in the perfect cell. An initial-state shift has no hole, and is that of the depth of r²SCAN's 1s level, for the metals too. A shift with the hole comes from the cost in total energy of taking an electron from one atom's O 1s, In 3d, Ga 2p or Zn 2p shell and out of the cell, while the valence electrons relax, without spin, and the atoms and the other core electrons are held. That cost less the 1s level's depth is set against its mean over eight O, or two atoms of that metal, drawn at random from the perfect cell, and the difference is added to the initial-state shift. A defect's cell is aligned with the perfect one on the levels of the half of the atoms that lie furthest from the defect. The atoms described are any hydroxyl's O, the nearest metal to any H on metal and, where electrons are trapped, the nearby metal or pair of metals whose spheres gain most s electrons in r²SCAN. Beside an H, those must also match the metals that hold the electrons in our DFT code. If that leaves no O or no metal, the most changed one is added, which is that within 4 Å whose 1s level the defect moves most, up or down. In, Ga and Zn count as bonded to O within 2.65, 2.35 and 2.5 Å, and to H within 2.45, 2.2 and 2.25, and H to O within 1.3.", "film's_making": "The film is modelled by 8 cubic, periodic and stoichiometric cells of 168 atoms, with no surface and no hydrogen of their own. A learned potential cooled each from a melt, at 10 K/ps from 1,900 to 700 K, in a swollen box that it then released, which left it less dense, with wider voids. r²SCAN relaxed the cells to zero pressure, though a cube keeps a shear stress of about 1 GPa, and aged them: it put a vacancy (neutral, and +2) or a proton at each O, or a hydride beside each metal atom, relaxed, undid that and relaxed again, and kept any form that was over 0.04 eV lower with no O–O or metal–metal bond. A wider search can still find lower ones. A sputtered or ALD film isn't made so, and its structure may differ.", "known_errors": "An initial-state shift can have the wrong sign beside a defect: in our first 450 or so defects, r²SCAN's hole added 0.4 to 1.0 eV at a hydroxyl, and took 0.3 to 1.0 eV from a metal with trapped electrons, 0.2 ± 0.1 from a hydride's metal and 0.1 ± 0.2 from an O beside a vacancy. Beside a charged defect that was alone, with no free carriers, the shifts would be roughly 0.2 eV higher for each positive charge and lower for each negative one, which can be 100% of them, and that isn't added. The few drawn atoms leave the zero of the shifts with a hole unsure by about 0.04 eV, or 8% of a shift of 0.5 eV. In five defects' cells, a cutoff of 600 eV or four k-points moved r²SCAN's shifts by at most 0.01 eV, or 2% of their mean size. Between gases, such shifts were within about 5% of those of PySCF with all electrons, though each metal had only two or three gases. No larger cell was tried, and no second code has repeated a film.", "lab_check": "Against hydroxyls' measured O 1s shifts in eight crystalline hydroxides and oxyhydroxides, r²SCAN's were 14% (0.16 eV) off on average, mostly too small, which passes our bar of 25%. LAK's and HSE06's were 12% off. In amorphous InGaZnO₄, ZnGa₂O₄ and ZnAl₂O₄, seven separations of O 1s from a metal's line, less the same in that metal's own oxide, were 92% (0.23 eV) off in r²SCAN, which misses that bar, though the sources themselves scatter by 0.1 to 0.3 eV. The shifts of metal–metal bonds in GaSe and InSe had the right sign and were 33% too small, but are too few for a test. No shift at a vacancy or a hydride was checked.", "series": "XPS shifts: added H atoms in amorphous InGaZnO₄ of low density (5.24 g/cm³)", "cell": {"name": "cell 8, site 141", "atoms_with_no_defect": "In24 Ga24 Zn24 O96", "side_Å": 13.34, "film's_density_g/cm³": 5.24}, "charge": "−1", "hydrogen_is": "a hydroxyl", "atoms_within_4_Å_of_the_defect_or_described_below,_by_their_numbers_in_this_cell,_xyz_in_Å": "H 168: 0.00 0.00 0.00; O 164: -0.56 0.44 -0.66; O 94: 1.39 -0.74 1.38; Zn 56: -0.60 -0.34 -2.56; In 6: -2.66 0.02 -0.59; O 105: 0.08 1.63 2.23; O 120: 0.55 -2.79 -0.41; O 162: 1.47 -0.42 -2.45; O 114: -2.34 -1.61 0.76; Ga 33: 0.56 -0.10 2.91; Ga 39: 1.88 1.37 -2.00; In 18: 3.11 0.29 0.84; Zn 57: 2.00 -2.10 -1.52; O 91: -2.84 1.03 1.53; O 97: -2.10 -1.70 -2.04; In 1: -1.49 -3.07 -0.45; In 23: 1.12 -2.82 1.68; O 166: -2.23 1.12 -2.42; Ga 46: -2.63 -0.71 2.32; O 141: -1.10 -0.71 3.33; Ga 38: -1.65 2.14 2.41; Ga 43: -1.23 2.68 -2.39; O 96: 0.52 2.28 -3.01; Zn 68: 2.51 2.89 -0.17; O 100: 3.72 -0.81 -0.75", "about_this_form": ["Its H is bonded as at charge +1, and metals nearby trap the two further electrons. Except in Ga-rich films with no In, such forms nearly always lie over their site's form at +1 in HSE06, even with the Fermi level at the conduction edge.", "The film doesn't go back once this defect is undone, so its changes include a lasting rearrangement."], "atoms": [{"line": "O 1s of atom 164", "is": "a hydroxyl's O", "neighbours_(and_how_many_O_each_metal_has)": "Zn at 2.05 Å (5 O), In at 2.15 Å (6 O); H at 0.971 Å", "from_the_defect_Å": 0.97, "in_the_perfect_film": "Ga at 1.82 Å (4 O), Zn at 1.86 Å (3 O), In at 2.11 Å (5 O)", "moved_from_there_Å": 2.77, "initial-state_shift_in_r²SCAN_eV": -0.21, "of_which_the_change_from_the_perfect_film_eV": -0.1, "shift_with_the_hole_eV": {"r²SCAN": 0.43, "LAK": 0.58, "HSE06": 0.41}}, {"line": "Ga 2p of atom 39", "is": "a metal with a share of the trapped electrons", "neighbours": "O at 1.87, 1.89 and 1.92 Å; nearest metal Zn at 2.46 Å", "from_the_defect_Å": 3.07, "in_the_perfect_film": "O at 1.82, 1.84, 1.86 and 1.87 Å; nearest metal Zn at 3.01 Å", "moved_from_there_Å": 0.23, "s_electrons_gained_in_r²SCAN": 0.06, "initial-state_shift_in_r²SCAN_eV": 0.35, "of_which_the_change_from_the_perfect_film_eV": 0.46, "shift_with_the_hole_eV": {"r²SCAN": -0.25, "LAK": -0.25, "HSE06": -0.27}}, {"line": "Zn 2p of atom 68", "is": "a metal with a share of the trapped electrons", "neighbours": "O at 1.94 and 1.99 Å; nearest metal Ga at 2.46 Å", "from_the_defect_Å": 3.83, "in_the_perfect_film": "O at 1.86, 1.90 and 1.91 Å; nearest metal Zn at 2.77 Å", "moved_from_there_Å": 0.42, "s_electrons_gained_in_r²SCAN": 0.06, "initial-state_shift_in_r²SCAN_eV": 1.36, "of_which_the_change_from_the_perfect_film_eV": 0.7, "shift_with_the_hole_eV": {"r²SCAN": 0.64, "LAK": 0.61, "HSE06": 0.63}}], "other_atoms_within_4_Å": {"columns": "the atom (and its neighbours), its distance from the defect in Å, its initial-state shift in r²SCAN, and the change in that from the perfect film, in eV", "rows": ["O 94 (In2Ga) 2.09 0.20 0.37", "Zn 56 (5 O, was 4 O) 2.65 -0.24 -0.14", "In 6 (6 O) 2.73 -0.11 -0.21", "O 105 (InGa2) 2.76 -0.22 -0.17", "O 120 (In2Zn) 2.88 -0.49 0.10", "O 162 (InGaZn2) 2.89 0.04 -0.24", "O 114 (In2Ga) 2.94 -0.34 -0.16", "Ga 33 (5 O, was 4 O) 2.96 -0.09 0.07", "In 18 (4 O, was 5 O) 3.24 0.58 0.59", "Zn 57 (4 O) 3.28 0.12 0.16", "O 91 (In2Ga2) 3.38 0.51 0.11", "O 97 (In2GaZn) 3.39 0.10 0.02", "In 1 (4 O, was 5 O) 3.44 -0.06 0.09", "In 23 (5 O) 3.47 0.18 0.31", "O 166 (InGaZn2, was InGaZn) 3.48 0.04 0.02", "Ga 46 (4 O) 3.58 -0.11 -0.03", "O 141 (Ga2Zn) 3.58 -0.06 -0.10", "Ga 38 (4 O) 3.62 0.16 -0.01", "Ga 43 (4 O) 3.79 -0.25 -0.16", "O 96 (InGa2) 3.81 0.35 0.01", "O 100 (In2Zn2) 3.88 0.05 0.11"]}, "initial-state_shifts_in_r²SCAN_of_the_cell's_95_O_other_than_a_hydroxyl's": {"mean_change_from_the_perfect_film_of_the_11_within_4_Å_eV": 0.01, "greatest_eV": {"here": 0.95, "at_the_same_sites_in_the_perfect_film": 0.76}, "number_over_+0.8_eV": {"here": 2, "at_the_same_sites_in_the_perfect_film": 0}}, "rough_addition_to_the_shifts_beside_the_defect_if_it_were_alone,_with_no_background_or_free_carriers,_as_a_point_charge_in_the_film's_calculated_static_permittivity_eV": -0.26, "mean_seconds_for_one_hole_on_16_vCPUs,_with_the_last_two_starting_from_r²SCAN's_orbitals": {"the start in PBEsol": 298, "r²SCAN": 474, "LAK": 545, "HSE06": 2725}, "run_times": ["r²SCAN ground state, with core levels and field gradients, in VASP, 2 runs (168 to 169 atoms): 573 to 934 s each on 16 vCPUs (AMD EPYC).", "single points with a core hole in r²SCAN, then LAK, then HSE06, in VASP, 3 runs (169 atoms): 3,397 to 5,119 s each on 16 vCPUs (Intel Xeon).", "LAK ground state, with core levels and field gradients, in VASP (169 atoms): 1,097 s on 16 vCPUs (AMD EPYC).", "HSE06 ground state, with core levels and field gradients, in VASP (169 atoms): 2,842 s on 16 vCPUs (Intel Xeon)."]}